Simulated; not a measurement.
{"formula": "PdPt5As", "space_group": "P4/mmm", "property": "relaxed structure and formation energy", "method": {"name": "r²SCAN", "program": "our DFT code", "known_error": "On alloys and other crystals with few anions or none in our tests, it missed measured formation enthalpies by 0.05 eV per atom and volumes by 1.5% on average. Its competing phases and elements may have used any of our builds. Put on one zero, their energies agreed within 0.13 meV per atom in nine of ten, but about one magnetic run in fifty ended in another state."}, "notes": ["A learned potential took the relaxation's first steps, and DFT finished it. No distortion of lower symmetry was looked for, except any that an order of spins or orbitals brings, so the crystal may be unstable against one.", "The values with spin–orbit coupling rest on a further run, with no atom moved. All the others leave it out. In our tests on six compounds, our DFT code and VASP differed by 0.01 eV per atom on average in the coupling's effect on the formation energy.", "The hull is built from a list of measured and predicted phases of these elements, in the same method. Most of those were relaxed by a learned potential and then loosely by DFT, which in a few left the potential's cell as it was.", "In our tests the cohesive energies of 22 transition metals missed by 0.4 eV per atom on average, and a compound carries its elements' errors in proportion.", "The states at the Fermi level are averaged over about 0.1 eV.", "A label such as Pt1 counts that element's sites, in the structure's order.", "The formation energy is relative to fcc Pd (ferromagnetic in r²SCAN, unlike the real metal; the moments lower that metal by about 10 meV per Pd atom), fcc Pt and black As (not its usual form).", "Our list of phases has no other structure of this formula, so none was compared."], "structure": {"cell": {"a": 3.912, "c": 7.284}, "sites": [["Pd", "1a", 0, 0, 0], ["Pt", "1c", 0.5, 0.5, 0], ["Pt", "4i", 0, 0.5, 0.2815], ["As", "1b", 0, 0, 0.5]], "relaxed_in": "r²SCAN", "before_relaxation": {"source": "a calculated one from the Alexandria database", "space_group": "P4/mmm", "cell": {"a": 3.933, "c": 7.404}, "sites": [["Pd", "1a", 0, 0, 0], ["Pt", "1c", 0.5, 0.5, 0], ["Pt", "4i", 0, 0.5, 0.2799], ["As", "1b", 0, 0, 0.5]]}}, "values": {"formation_energy_eV_per_atom": -0.106, "energy_above_hull_meV_per_atom": 53, "cohesive_energy_eV_per_atom": 5.16, "band_gap_eV": 0.0, "states_at_fermi_level_per_eV_per_atom": 0.76, "unenhanced_sommerfeld_coefficient_mJ_per_K2_per_mol_of_atoms": 1.79, "density_g_per_cm3": 17.24, "volume_Å3_per_atom": 15.92, "magnetic_order": "none", "formation_energy_with_spin_orbit_eV_per_atom": -0.089, "band_gap_with_spin_orbit_eV": 0.0, "states_at_fermi_level_with_spin_orbit_per_eV_per_atom": 0.78, "dimensions_of_bonding": 3, "is_polar": false, "nearest_neighbours_Å": {"Pt–As": 2.52, "Pd–Pt": 2.77}, "neighbours": {"Pd": "12 Pt (4 at 2.77 and 8 at 2.83 Å) [cuboctahedron]", "Pt1": "4 Pd at 2.77 Å and 8 Pt at 2.83 Å [cuboctahedron]", "Pt2": "2 As at 2.52 Å, 7 Pt (4 at 2.77, 2 at 2.83 and 1 at 3.18 Å) and 2 Pd at 2.83 Å", "As": "8 Pt at 2.52 Å [AsPt₈ cube]"}, "shortest_distances_of_other_pairs_Å": {"Pd–Pd": 3.91}, "lowest_mixture_of_other_formulas": [{"formula": "Pt", "share_of_atoms": 0.476}, {"formula": "Pt5As2", "space_group": "C2/c", "share_of_atoms": 0.333, "formation_energy_eV_per_atom": -0.269, "structure_is_by_analogy": true}, {"formula": "Pd3As", "space_group": "I-4", "share_of_atoms": 0.191, "formation_energy_eV_per_atom": -0.368, "structure_is_from": "the Materials Project"}], "energy_above_that_mixture_meV_per_atom": 53}, "notes_on_the_results": {"notes": ["No lower state came from starting with parallel or opposed spins. The first, coarse run had moments, which died in the relaxation."]}, "run_times": {"relaxation_and_ground_state": ["The learned potential PET-MAD, first guess at the structure, which DFT may not use (7 atoms): 15 s on 4 vCPUs (AMD EPYC).", "Our DFT code, r²SCAN single point, 12 runs: from 8 s (7 atoms, 294 k-points, light settings) to 27 s (14 atoms, 196 k-points, spin-polarised, light settings) on 4 vCPUs (AMD EPYC), summing to 2.9 min.", "Our DFT code, r²SCAN single point (14 atoms, 192 k-points, spin-polarised, light settings): 19 s on 16 vCPUs (AMD EPYC).", "Our DFT code, r²SCAN relaxation, 3 runs (7 atoms): from 10 s (810 k-points, 4 steps) to 13 s (384 k-points, spin-polarised, 5 steps) on 16 vCPUs (AMD EPYC), summing to 36 s.", "Our DFT code, r²SCAN single point with band energies (7 atoms, 384 k-points, bands at 175 k-points): 15 s on 4 vCPUs (AMD EPYC).", "Our DFT code, r²SCAN single point with density of states (7 atoms, 216 k-points, 1,728-point k-mesh for the density of states): 16 s on 4 vCPUs (AMD EPYC).", "Our DFT code, r²SCAN+SOC single point with density of states (7 atoms, 216 k-points, 1,728-point k-mesh for the density of states): 17 s on 16 vCPUs (AMD EPYC).", "Together these used 34 vCPU-minutes."]}}